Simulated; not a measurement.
{"formula": "Nb3ICl7", "space_group": "P3m1", "property": "refractive index and optical absorption", "method": {"name": "r²SCAN+rVV10 by independent particles, moved to HSE06's gap, without excitons, local fields, phonons or spin–orbit coupling", "program": "dft", "known_error": "We have no test on magnets, and in our tests on 54 other crystals with direct gaps over 1.2 eV, it missed the refractive index measured below the gap by 3% on average."}, "notes": ["In a magnet one shift for all transitions is crude, and those within an ion's own shell, which colour many such crystals, are missing. Local fields would lower the index and the absorption most for light polarised perpendicular to its layers. In our tests on four layered semiconductors, that index less the one within the layers was 0.2 to 0.6 too high, so a large birefringence may be half the real one, and a small one many times too small or of the wrong sign. If p, d or f levels of I form a band edge, spin–orbit coupling mixes them, which can brighten a weak or forbidden transition, though not one that parity forbids, and can shrink the spread between polarisations.", "Spin–orbit coupling, which is left out, may change the gap and this spectrum.", "The onsets share the error of HSE06's gap. We have no test on such magnets, and in our tests on 44 magnetic insulators of 3d metals HSE06 missed the measured gap by 0.7 eV on average.", "The remaining notes are on the crystal's structure and ground state.", "r²SCAN+rVV10 can choose the wrong magnetic order, or give one to a crystal that really has none."], "caution": "Some of these results are doubtful; see the notes after them.", "structure": {"cell": {"a": 6.828, "c": 6.824}, "sites": [["Nb", "3d", 0.1386, 0.8614, 0], ["I", "1a", 0, 0, 0.3216], ["Cl", "1b", "1/3", "2/3", 0.798], ["Cl", "3d", 0.5012, 0.4988, 0.1919], ["Cl", "3d", 0.8342, 0.1658, 0.762]], "relaxed_in": "r²SCAN+rVV10", "starting_structure": "a calculated one from the Alexandria database"}, "values": {"refractive_index_at_long_wavelengths": 2.57, "electronic_permittivity": 6.62, "refractive_index_at_589_nm": 2.2, "refractive_index_at_589_nm_by_polarisation": {"across c": 2.27, "along c": 2.17}, "birefringence_at_long_wavelengths": 0.41, "birefringence_at_589_nm": 0.1, "abbe_number": null, "onset_of_direct_absorption_at_1_per_μm_eV": 1.3, "onset_above_band_gap_eV": 0.22, "onset_of_direct_absorption_at_10_per_μm_eV": 1.3, "direct_absorption_at_589_nm_per_μm": 12, "efficiency_of_an_ideal_solar_cell_0.5_μm_thick_by_direct_absorption_percent": 21.5}, "ground_state": {"method": "r²SCAN+rVV10", "program": "dft", "energy_above_hull_meV_per_atom": 15, "magnetic_order": "antiferromagnetic"}, "notes_on_the_results": {"notes": ["Every transition is moved up by 0.63 eV, which makes the least direct gap 1.30 eV, as in HSE06. The band gap in HSE06 is 1.08 eV, and without phonons nothing is absorbed between the two.", "The transition across r²SCAN+rVV10's least direct gap is weak: its Kane energy 2|p|²/m is 0.05 eV, as a mean over polarisations (0.00 across c and 0.14 along c). The first transition at that point whose mean Kane energy is 1 eV or more lies 2.15 eV higher. But absorption is strong just above that gap, so the transition across the least direct gap doesn't describe the edge.", "Some polarisation reaches 1 per μm at 1.30 eV, and each has done so by 1.47 eV. But they don't all reach it at once until 2.40 eV. By axis, it is first reached at 1.46 eV across c and 1.30 eV along c.", "Up to 8 eV, the mean ε₂, smoothed by 0.1 eV, has 6 peaks, of which the lowest in energy and the most prominent are 7.1 at 1.6 eV, 5.5 at 3.6 eV, 7.4 at 4.3 eV and 4.2 at 5.9 eV.", "Light of 589 nm lies above the direct gap, so the index there is the real part of a complex one, which we haven't tested and which can change fast with the wavelength. The mean index rises by 0.4414 from 656 to 486 nm, for an Abbe number of 2.6, which doesn't count, since the crystal absorbs at or near those wavelengths.", "Sunlight (AM1.5G) offers 44.5 mA/cm² above the band gap of 1.08 eV, of which a film 500 nm thick on a mirror, with no reflection at its front, absorbs 29.9 by direct transitions. With only the radiative loss of a perfect absorber with that gap, a film's efficiency would be 21.5%.", "The remaining notes are on the crystal's structure and ground state.", "In r²SCAN+rVV10, a gap as narrow as this crystal's is often half the real one, or less."]}, "run_times": {"this_property": ["HSE06 single point with band energies (22 atoms, 18 k-points, bands at 4 k-points, spin-polarised): 75 s on 16 vCPUs (AMD EPYC).", "r²SCAN+rVV10 single point with independent-particle optics (22 atoms, 72 k-points, 235 bands, k·p interpolation between the k-points, spin-polarised): 1.7 min on 16 vCPUs (Intel Xeon).", "r²SCAN+rVV10 single point with independent-particle optics (22 atoms, 72 k-points, 1 k-point for the optics, 63 empty bands, spin-polarised): 90 s on 16 vCPUs (Intel Xeon).", "Together these used 72 vCPU-minutes."]}}